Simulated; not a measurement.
{"property": "adsorption energy", "adsorbate": "CHF3", "adsorbate_name": "trifluoromethane", "adsorbate_formula": "CHF3", "surface": "bare θ-TaN(0001), ending in Ta", "series": ["Adsorption of the fluoromethanes on bare θ-TaN(0001), ending in Ta, changing the number of F", "Adsorption of compounds of C on bare θ-TaN(0001), ending in Ta, changing the ligands"], "definition": "The energy of the slab with one adsorbate, less those of the relaxed clean slab and the free adsorbate, so that a negative one means binding. It has no zero-point, thermal or spin–orbit term.", "method": "Plane-wave PAW DFT, with a dipole correction and Gaussian smearing of 0.2 eV, extrapolated to none. r²SCAN+rVV10 relaxed the slabs at a cutoff of 570 eV with a shifted 2×2 mesh, and their energies are single points with a shifted 3×3 mesh. rev-vdW-DF2 and vdW-DF2 each relaxed the lowest structure and its references again, with no search of its own (so a looser form may be lower in it) and with the slab scaled to its own lattice, at 510 eV (570 for vdW-DF2). The free adsorbate is in a box, at Γ with 0.01 eV of smearing. The DFT code's cutoffs are the middle of a smooth edge, and its single points have its search for lower electronic states. The slab's runs have no spin.", "slab": "The slab was cut from the bulk crystal, with 7 atomic layers, and Ta outermost on both sides. The lowest 3 are held at the bulk's places. Its cell has 48 Ta and 36 N, and one adsorbate on one side, which is 1.12 per nm².", "search": "The learned potential PET-MAD with D3 and another learned potential proposed poses from 208 starts and 48 further moves. DFT took a few steps in 11 trials, and went on to relax 5. The search was for the whole molecule, and didn't look for its reactions, whose products may lie much lower. Starts were put in contact, so a barrier may lie between the gas and a structure here.", "known_errors": "Against 5 measured energies of small molecules on RuO₂, IrO₂ and TiN, r²SCAN+rVV10 failed our check. It missed them by 0.47 eV on average (41% of their mean), mostly binding too strongly. The other methods' errors in the energies were 31% in rev-vdW-DF2, 17% in vdW-DF2 and 36% in RPBE. None of those adsorbates had F. Against the RPA on its own structures, on Cu, Ru, Mo and TiN, r²SCAN+rVV10 bound molecules more strongly by 0.42 eV on average (44%, in 38 cases), and atoms and radicals by 0.45 eV (12%, in 17). rev-vdW-DF2 did so by 21% and 13%. In 70 random cases, two searches that were at least as thorough as this one differed by over 0.05 eV in five (by up to 1.2 eV, or about 50%), and in a sixth only one of them found a minimum with the molecule whole. So a lower structure is missed in a few per cent or more. In 25 cases, 1.3 to 2 times the area moved the energy by 0.02 eV on average (1%), and 0.19 at most. On ten metallic faces two more held layers moved CO's and O's energies by 0.06 eV on average (2%), and by 0.13 at most.", "notes": ["θ-TaN has the structure of WC, and isn't the usual hexagonal phase, ε. Barrier films are mostly cubic or amorphous.", "The energies here count from a higher, metastable form."], "adsorption_energy_eV": {"r²SCAN+rVV10": -0.25, "rev-vdW-DF2": -0.15, "vdW-DF2": -0.16}, "agreement": "The 3 functionals agree on the sign. They span 0.10 eV, or 40% of r²SCAN+rVV10's value.", "in_r²SCAN+rVV10": {"geometry": {"about": "A bond here is a distance within 0.4 Å of the sum of two covalent radii, or 0.3 Å with H.", "binding": "1 of its F is bonded to 1 Ta of the surface.", "bonds_to_the_surface": {"adsorbate F (which had bonds to 1 C) to surface Ta (which had 3 N among its neighbours)": {"ang": [2.48], "bond_index_ICOBI": [0.14]}}, "height_of_its_lowest_F_over_the_outermost_Ta_ang": 2.53, "its_most_changed_bonds_free_and_adsorbed_ang": {"C–F": [[1.338, 1.388], [1.339, 1.323], [1.338, 1.324]], "C–H": [[1.091, 1.092]]}, "largest_move_in_the_slab_but_for_H_ang": {"Ta": 0.05}, "shortest_distance_to_its_periodic_images_ang": 8.21}, "parts_of_the_energy_eV": {"straining_the_slab": 0.03, "straining_the_adsorbate": 0.05, "joining_the_two_in_those_shapes": -0.33}, "rVV10's_term_within_the_whole_eV": -0.19, "bader_charges_e": {"net_on_the_adsorbate's_atoms": -0.07, "at_its_closest_bonds_before_and_after": {"adsorbate F (which had bonds to 1 C)": [-0.67, -0.71], "surface Ta (which had 3 N among its neighbours)": [0.79, 0.89]}}, "dipole_of_the_free_adsorbate_debye": 1.56, "work_function_clean_and_covered_eV": [5.23, 4.95], "d_band_centre_of_the_clean_site_from_the_fermi_level_eV": {"Ta": 1.42}, "vibrations": {"about": "Harmonic and unscaled. The slab is fixed. Modes against the surface are rough, and those under 100 cm⁻¹ aren't listed.", "free_per_cm": [3102, 1376, 1375, 1133, 1128, 1125, 696, 503, 503], "adsorbed_per_cm": [3077, 1381, 1334, 1167, 1153, 951, 686, 503, 484, 137], "change_of_zero_point_energy_on_adsorption_eV": 0.01}, "structure": {"about": "In Å, from the slab's nearest atom, with z along the outward normal.", "cell_ang": [[10.15, 0.0, 0.0], [-5.075, 8.79, 0.0], [0.0, 0.0, 26.0]], "adsorbate": ["C -0.67 0.55 3.41", "H -1.07 1.45 2.93", "F 0.09 -0.15 2.48", "F -1.63 -0.27 3.81", "F 0.14 0.82 4.42"], "nearest_atoms_of_the_slab": ["Ta 0.00 0.00 0.00", "Ta -2.55 1.46 -0.06", "Ta 0.00 2.93 -0.06", "Ta 2.55 -1.48 -0.06", "Ta 0.01 -2.95 -0.06", "Ta 2.54 1.47 -0.06", "Ta -2.55 -1.47 -0.06", "N 0.85 -1.47 -1.51", "N 0.84 1.46 -1.51", "N -1.68 0.00 -1.51"]}}, "as_the_other_functionals_relaxed_it": {"rev-vdW-DF2": {"lattice_longer_by_percent": 0.3, "binding": "No atom of it is within bonding distance of the surface, and it has no ordinary hydrogen bond.", "distance_from_its_F_to_Ta_ang": 3.0}, "vdW-DF2": {"lattice_longer_by_percent": 2.7, "binding": "No atom of it is within bonding distance of the surface, and it has no ordinary hydrogen bond.", "distance_from_its_F_to_Ta_ang": 3.7}}, "orbital_levels_from_the_vacuum_eV": {"about": "An empty level within 1.2 eV of the vacuum is left out.", "r²SCAN+rVV10": {"free_adsorbate": {"highest_filled": -9.95}}}, "runs_below": "They are those on the slab with its adsorbate, and any that ran out of memory. The references' had like inputs, and are left out with their warnings. The first steps were stopped after six on purpose, which the DFT code can call a failure.", "run_times": ["relaxations with a learned potential, and not DFT (89 atoms): 21 s on one shared H100.", "search for poses with the learned potential PET-MAD-S 1.6.0 and D3 (89 atoms): 716 s on 16 vCPUs (AMD EPYC).", "r²SCAN+rVV10 first steps from several poses in the DFT code, 3 runs (89 atoms): 546 to 2,740 s each on 8 vCPUs (Intel Xeon).", "r²SCAN+rVV10 relaxation, 5 runs (89 atoms): 376 to 1,258 s each on 8 vCPUs (AMD EPYC, Intel Xeon).", "r²SCAN+rVV10 forces at displaced structures, for vibrations, in the DFT code, 2 runs (89 atoms): 6,047 to 7,196 s each on 8 vCPUs (Intel Xeon).", "run in the DFT code that needed more memory, 3 runs: 405 to 1,109 s each on 8 vCPUs (AMD EPYC, Intel Xeon).", "r²SCAN+rVV10 single point, 2 runs (89 atoms): 509 to 698 s each on 16 vCPUs (Intel Xeon).", "r²SCAN+rVV10 single point, 3 runs (89 atoms): 483 to 1,439 s each on 8 vCPUs (AMD EPYC, Intel Xeon).", "rev-vdW-DF2 relaxation (89 atoms): 323 s on 8 vCPUs (AMD EPYC).", "rev-vdW-DF2 single point (89 atoms): 220 s on 8 vCPUs (Intel Xeon).", "vdW-DF2 relaxation (89 atoms): 826 s on 8 vCPUs (AMD EPYC).", "vdW-DF2 single point (89 atoms): 208 s on 8 vCPUs (Intel Xeon)."]}